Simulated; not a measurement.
{"formula": "Ni5Rh4Cu", "space_group": "C2/m", "property": "magnetic ground state among collinear orders", "method": {"name": "r²SCAN", "program": "dft", "known_error": "On metals of V to Ni other than oxides and halides in our tests, it told rightly whether a magnet has a net moment or is an antiferromagnet in 82 of 96, made strong magnets' net moments 14% too large on average, and gave moments to 13 of 22 that have no magnetic order. Its competing phases and elements may have used any of our builds. Put on one zero, their energies agreed within 0.13 meV per atom in nine of ten, but about one magnetic run in fifty ended in another state."}, "notes": ["The moments are spins alone, and a site's is that within a sphere whose radius is about 0.4 of its atom's shortest bond.", "A label such as Ni1 counts that element's sites, in the structure's order.", "Moments that are too large can reverse the polarisation's sign, as they do in iron.", "In our tests r²SCAN made most magnetic metals' net moments too large, a few by over half. A weak moment can be several times too large, and even a large one may not be real."], "caution": "Some of these results are doubtful; see the notes after them.", "structure": {"cell": {"a": 13.128, "b": 3.662, "c": 5.174, "beta": 101.99}, "sites": [["Ni", "2a", 0, 0, 0], ["Ni", "4i", 0.1969, 0, 0.098], ["Ni", "4i", 0.4002, 0, 0.7048], ["Rh", "4i", 0.2, 0, 0.6012], ["Rh", "4i", 0.4022, 0, 0.1924], ["Cu", "2c", 0, 0, 0.5]], "relaxed_in": "r²SCAN", "starting_structure": "a calculated one from the Alexandria database"}, "values": {"magnetic_order": "ferromagnetic", "kind_of_order_is_decided_in_this_method": true, "net_moment_μB_per_formula_unit": 7.68, "magnetisation_T": 0.74, "site_moments_μB": {"Ni1": 0.91, "Ni2": 0.97, "Ni3": 0.92, "Rh1": 0.84, "Rh2": 0.82, "Cu": 0.11}, "spin_polarisation_at_fermi_level_percent": -61, "list_of_orders": [{"order": "parallel spins", "energy_meV_per_magnetic_atom": 0}, {"order": "spins opposed in none of the Ni1–Ni2 pairs at 2.53 Å, none of the Ni2–Ni3 pairs at 2.56 Å, all of the Ni3–Rh1 pairs at 2.57 Å, none of the Ni2–Rh1 pairs at 2.58 Å and none of the Ni3–Rh2 pairs at 2.65 Å (0.3 to 0.6 μB on Rh)", "energy_meV_per_magnetic_atom": 24}, {"order": "spins opposed in none of the Ni1–Ni2 pairs at 2.53 Å, none of the Ni2–Ni3 pairs at 2.56 Å and all of the Ni3–Rh2 pairs at 2.65 Å (0.6 μB on only half of the Rh)", "energy_meV_per_magnetic_atom": 30}]}, "ground_state": {"method": "r²SCAN", "program": "dft", "energy_above_hull_meV_per_atom": 51}, "notes_on_the_results": {"notes": ["By their coarse meshes of k-points, the list's energies can be several meV off.", "The polarisation is averaged over about 0.1 eV, and is negative since it favours the minority spin.", "This is the lowest state found from 43 collinear starts. The list's distances and energies, per Ni or Rh atom, are from rougher runs with fewer k-points, on the structure relaxed from parallel spins. With the two compared states relaxed and with the full k-points, the best other state lies 21 meV per Ni or Rh atom higher. The list leaves out further states, from +34 up.", "The ground state leaves out spin–orbit coupling, which is strong on Rh, and can change or remove the moments, and with them the order and any gap."]}}